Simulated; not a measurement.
{"formula": "CeIr2Sn2", "space_group": "P4/nmm", "property": "Bader charges", "method": {"name": "r²SCAN, with Bader's analysis of the density", "program": "our DFT code", "known_error": "In our tests on over 100 crystals, our DFT code's and VASP's mean charges of an element differed by 0.01 e in the median, and by about 0.3 e at most, in perchlorates, where our DFT code's match a calculation with all the electrons."}, "notes": ["Sites are numbered by element in the order of the structure's list, and are given only where an element's atoms differ by 0.05 e or more.", "A Bader charge is not an oxidation state: in a salt it's usually smaller, and in an alloy it also counts how the atoms share the space.", "Our own script averages the atoms' charges, and gives any maximum of the density on a bond between two like atoms of a non-metal or metalloid to those atoms.", "Electrons between the atoms, as in an electride, count as an atom's unless the density has a maximum there.", "The values leave out spin–orbit coupling.", "The remaining notes are on the crystal's structure and ground state.", "r²SCAN leaves the 4f electron of trivalent Ce at the Fermi level, which can make an insulator a metal. A partly filled 4f shell has several states in r²SCAN, and a calculation can end in one that is up to 0.1 eV per atom above the lowest.", "r²SCAN can give a metal moments that are too large, or that the real one lacks, and can choose the wrong order."], "caution": "The crystal's structure or ground state is in some doubt; see the notes after the results.", "structure": {"origin_choice": 2, "cell": {"a": 4.457, "c": 10.874}, "sites": [["Ce", "2c", 0.25, 0.25, 0.2494], ["Ir", "2a", 0.75, 0.25, 0], ["Ir", "2c", 0.25, 0.25, 0.6335], ["Sn", "2b", 0.75, 0.25, 0.5], ["Sn", "2c", 0.25, 0.25, 0.8701]], "relaxed_in": "r²SCAN", "starting_structure": "a calculated one from the Materials Project"}, "values": {"mean_charges_e": {"Ce": 1.64, "Ir": -1.32, "Sn": 0.51}, "charges_of_unlike_sites_e": {"Ir1": -1.04, "Ir2": -1.61}, "mean_basin_volumes_Å3": {"Ce": 21.4, "Ir": 24.8, "Sn": 18.6}}, "ground_state": {"method": "r²SCAN", "program": "our DFT code", "energy_above_hull_meV_per_atom": 29, "magnetic_order": "antiferromagnetic", "kind_of_order_is_decided_in_this_method": false}, "notes_on_the_results": {"notes": ["The remaining notes are on the crystal's structure and ground state.", "The magnetic order is undecided, since the lowest states are too close to rank with confidence."]}, "run_times": {"this_property": ["Our DFT code, r²SCAN single point with Bader charges (40 atoms, 96 k-points, spin-polarised): 11 min on 16 vCPUs (AMD EPYC)."]}}